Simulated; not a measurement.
{"material": "amorphous Zr₅₁Ta₃₄Al₁₅ oxide", "nominal_atomic_percent": {"Al": 4.85, "O": 67.69, "Ta": 10.99, "Zr": 16.48}, "how_its_cells_were_made": "The learned potential PET-MAD-S 1.6 cooled 6 melts of about 100 atoms (starting temperature 4100 to 4400 K) at 90 to 97 K/ps, with its pressure corrected to DFT's, to 45% of their starting temperature, and then to 300 K in a few ps. VASP, in r²SCAN+rVV10 without spin, then relaxed each glass's atoms and volume at 0 K. Springs kept the hot anions from pairing. So fast a quench leaves more disorder than a real glass has, and the composition may really crystallise or unmix.", "cell": "Number 3 of 6. One cell's values scatter about the glass's.", "atoms_in_the_cell": {"Al": 5, "O": 69, "Ta": 11, "Zr": 17}, "structure": {"method": "A learned potential's quench, last relaxed in r²SCAN+rVV10 by our DFT code.", "cubic_cell_side_angstrom": 11.035, "positions_angstrom": {"Al": [[10.34, 4.53, 2.54], [6.39, 7.58, 10.79], [1.46, 9.44, 5.32], [4.82, 7.89, 8.07], [6.88, 3.79, 7.99]], "O": [[2.32, 9.56, 10.03], [5.79, 3.92, 9.74], [10.78, 4.84, 7.74], [1.41, 2.54, 6.06], [5.91, 6.47, 1.03], [1.8, 5.5, 6.38], [8.1, 8.02, 10.83], [0.28, 10.09, 4.08], [9.16, 10.64, 5.09], [5.43, 10.57, 3.73], [7.95, 8.78, 4.05], [10.1, 7.82, 3.17], [10.33, 9.57, 9.38], [0.1, 8.18, 0.47], [10.93, 8.97, 6.56], [7.35, 2.53, 2.78], [4.5, 4.53, 2.34], [6.9, 2.08, 8.4], [7.69, 4.21, 6.27], [7.26, 1.43, 5.16], [10.15, 0.38, 7.11], [4.53, 8.28, 2.83], [10.13, 1.41, 3.15], [0.88, 4.53, 10.27], [9.76, 5.94, 10.23], [4.04, 0.02, 1.31], [5.13, 0.84, 9.66], [1.76, 7.84, 4.41], [0.73, 7.44, 8.87], [6.57, 6.39, 3.63], [1.48, 11.03, 6.27], [10.0, 5.87, 5.44], [4.18, 5.95, 4.52], [6.97, 9.96, 6.38], [3.41, 6.72, 8.13], [10.0, 0.87, 10.9], [2.25, 3.22, 1.69], [4.15, 1.98, 3.86], [2.8, 6.53, 2.07], [0.32, 5.77, 1.81], [10.34, 3.23, 1.32], [7.69, 6.82, 5.99], [7.24, 0.64, 0.33], [0.8, 0.3, 9.17], [5.36, 8.92, 0.09], [2.5, 8.76, 6.74], [3.43, 5.66, 10.64], [0.47, 3.88, 3.69], [8.22, 4.65, 8.73], [6.11, 3.89, 4.42], [5.32, 2.45, 0.98], [8.02, 10.95, 2.86], [1.54, 1.36, 3.91], [4.62, 0.93, 6.64], [2.06, 9.33, 1.89], [5.74, 6.91, 9.24], [1.29, 0.8, 1.15], [8.21, 10.78, 8.55], [10.03, 10.19, 1.56], [5.5, 4.79, 7.37], [5.04, 7.44, 6.38], [9.96, 2.56, 8.75], [4.94, 9.59, 8.47], [8.13, 2.97, 11.01], [9.01, 7.72, 8.17], [9.73, 2.78, 5.43], [2.96, 10.34, 4.47], [3.06, 4.17, 8.5], [8.81, 4.72, 3.4]], "Ta": [[9.95, 0.73, 9.0], [4.47, 5.15, 9.14], [6.4, 2.1, 10.52], [3.74, 9.96, 2.77], [5.33, 2.94, 2.84], [9.8, 7.78, 10.13], [7.06, 10.6, 4.52], [4.9, 6.43, 2.57], [7.96, 3.11, 4.63], [9.61, 9.73, 3.31], [0.87, 2.12, 2.38]], "Zr": [[3.02, 6.98, 5.85], [2.07, 4.96, 0.89], [4.2, 10.23, 10.47], [9.03, 5.87, 7.33], [2.99, 1.21, 5.5], [9.78, 3.94, 10.15], [8.58, 6.73, 4.16], [6.03, 0.24, 7.8], [0.61, 10.28, 0.15], [0.36, 4.2, 5.71], [8.77, 1.35, 1.45], [9.03, 9.6, 7.05], [1.48, 5.58, 8.56], [1.11, 7.63, 2.43], [10.87, 0.96, 5.26], [5.95, 5.73, 5.61], [1.19, 9.4, 8.19]]}}, "density": {"method": "The volume that VASP's r²SCAN+rVV10 gave after the learned potential's quench.", "known_error": "It was 4% from the measured density (root mean square) in 45 oxide glasses and dense films.", "g_per_cm3": 5.91}, "thermal_conductivity": {"method": "Calculated by the harmonic theory of Allen and Feldman, in r²SCAN+rVV10 without spin, by our plane-wave PAW DFT code. That relaxed the cell's atoms again at its volume, to 0.003 eV/Å, and found its force constants by perturbation theory, at 500 eV and Γ. They were interpolated to 4×4×4 wavevectors, with the long-ranged forces of the Born charges. A mode's diffusivity sums its couplings to the others by the heat flux, and we gave that sum's delta function a Gaussian's standard deviation of 1.1 meV, which is four spacings of the lower half of the modes. The modes have Bose–Einstein statistics, and the structure is frozen at every temperature. Anharmonicity, the long free paths of sound waves, any electrons' heat and a film's interfaces are left out.", "known_error": "It usually reads low, and it failed its check on films. For about 55 bulk oxide glasses at room temperature, it gave a median 0.8 of the measured value, and 0.65 to 1.1 for eight in ten. About a quarter of those were measured as diffusivities, which we multiplied by our own heat capacities. For 19 oxide and nitride films the median was 0.8 too, but that range was 0.5 to 1.6, and it predicted the changes between one laboratory's films no better than assuming none. In–Zn and In–Ga–Zn oxides read 0.45 to 0.75, and no oxide of Hf or Zr could be checked. Other temperatures are nearly unchecked, and the cold values can be much lower still, as Si₃N₄'s was at 100 K.", "at_300_k_w_per_m_k": 0.82, "along_x_y_and_z_at_300_k_w_per_m_k": [0.811, 0.835, 0.814], "by_temperature_w_per_m_k": {"100 K": 0.381, "150 K": 0.544, "200 K": 0.665, "250 K": 0.755, "300 K": 0.82, "400 K": 0.904, "500 K": 0.952, "600 K": 0.981}}, "dielectric_response": {"method": "Perturbation theory in r²SCAN+rVV10 by our DFT code, on a shifted 2×2×2 mesh, with the ions' part from the harmonic modes at Γ. One soft mode can dominate that part in a cell.", "known_error": "These weren't themselves checked against measurements. In 356 oxide cells both constants were a median 2% above those of a method in VASP, whose static constant erred by about 25% against measured oxides. That one was 1.6 to 1.8 times too high for five of nine films with much La or Zr, and only 0.4 to 0.6 of the four highest measured constants, those of Nb₂O₅, SrTa₂O₆, LaLuO₃ and a bismuth borate.", "electronic_dielectric_constant": 4.21, "static_dielectric_constant": 20.0, "mean_born_charges_e": {"Al": 3.04, "O": -2.45, "Ta": 5.98, "Zr": 5.18}}, "run_times": ["r²SCAN+rVV10 relaxation, perturbation theory with a field and Allen–Feldman sums in our DFT code (102 atoms): 665 s on 16 vCPUs (AMD EPYC)."]}